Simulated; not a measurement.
{"material": "amorphous Si₆₀Ca₃₀Al₁₀ oxide", "nominal_atomic_percent": {"Al": 3.77, "Ca": 11.32, "O": 62.26, "Si": 22.64}, "how_its_cells_were_made": "The learned potential PET-MAD-S 1.6 cooled 6 melts of about 101 atoms (starting temperature 3800 to 4200 K) at 84 to 93 K/ps, with its pressure corrected to DFT's, to 45% of their starting temperature, and then to 300 K in a few ps. VASP, in r²SCAN+rVV10 without spin, then relaxed each glass's atoms and volume at 0 K. Springs kept the hot anions from pairing. So fast a quench leaves more disorder than a real glass has, and the composition may really crystallise or unmix.", "cell": "Number 4 of 5. One cell's values scatter about the glass's.", "atoms_in_the_cell": {"Al": 4, "Ca": 11, "O": 63, "Si": 23}, "structure": {"method": "A learned potential's quench, last relaxed in r²SCAN+rVV10 by our DFT code.", "cubic_cell_side_angstrom": 11.348, "positions_angstrom": {"Al": [[1.75, 10.42, 9.79], [5.66, 2.12, 8.15], [6.63, 5.31, 11.17], [2.45, 2.42, 8.38]], "Ca": [[7.06, 11.13, 3.53], [3.76, 0.47, 2.1], [3.74, 9.35, 4.68], [3.76, 1.82, 5.62], [8.19, 8.47, 0.67], [8.09, 9.09, 6.22], [8.47, 2.69, 6.29], [11.05, 4.59, 8.02], [4.18, 7.88, 10.43], [7.43, 10.91, 9.71], [3.21, 5.72, 4.9]], "O": [[7.31, 2.55, 8.42], [10.2, 6.11, 1.99], [1.78, 5.5, 6.71], [8.14, 2.05, 4.2], [0.83, 6.46, 8.99], [3.37, 6.87, 8.41], [5.85, 10.25, 5.3], [0.08, 10.79, 4.14], [2.7, 0.86, 9.17], [7.92, 6.08, 3.34], [10.64, 8.53, 8.69], [6.46, 3.62, 2.83], [5.57, 8.19, 8.28], [0.85, 1.97, 4.41], [3.6, 10.08, 9.9], [10.32, 1.12, 1.14], [8.81, 10.73, 4.9], [0.9, 11.22, 11.08], [8.38, 10.7, 0.48], [2.71, 0.08, 4.25], [5.13, 1.42, 3.52], [7.71, 8.74, 3.09], [1.14, 2.43, 0.39], [7.12, 10.58, 7.56], [0.99, 10.5, 8.19], [1.34, 8.14, 7.06], [5.57, 5.86, 7.03], [7.93, 6.02, 0.77], [3.59, 7.92, 1.33], [8.92, 3.88, 2.24], [0.21, 4.85, 0.03], [10.7, 3.41, 6.21], [10.64, 0.87, 6.21], [10.62, 7.26, 11.02], [1.65, 2.14, 6.84], [7.83, 7.05, 7.64], [5.4, 0.78, 9.38], [4.08, 2.81, 7.9], [4.26, 3.72, 4.48], [5.51, 7.4, 3.06], [5.91, 8.55, 0.55], [2.46, 7.61, 3.72], [6.99, 7.27, 5.3], [8.56, 1.55, 10.49], [5.09, 5.34, 0.62], [10.56, 9.59, 6.34], [1.21, 6.96, 1.35], [6.37, 6.41, 9.86], [7.8, 8.69, 9.75], [1.38, 3.47, 9.32], [3.1, 5.49, 2.35], [7.77, 1.55, 1.72], [1.38, 0.63, 2.16], [3.99, 7.63, 6.02], [4.09, 3.11, 1.87], [1.47, 8.67, 10.22], [5.89, 1.34, 6.54], [7.88, 4.78, 6.15], [4.34, 10.85, 7.39], [4.79, 9.93, 2.59], [9.48, 3.75, 9.23], [2.79, 4.4, 11.29], [7.15, 3.74, 10.73]], "Si": [[7.06, 7.41, 3.65], [5.03, 3.01, 3.26], [0.53, 0.99, 0.78], [5.87, 11.05, 6.69], [8.7, 5.47, 2.07], [4.06, 11.31, 8.96], [1.35, 3.78, 10.91], [0.22, 7.78, 9.8], [8.79, 0.89, 0.64], [0.29, 2.17, 5.95], [4.64, 7.17, 7.38], [5.06, 8.5, 1.89], [7.87, 2.78, 2.83], [3.82, 4.58, 1.18], [7.0, 7.58, 8.97], [7.11, 6.07, 6.48], [2.54, 7.05, 2.25], [1.24, 0.51, 3.78], [11.25, 6.24, 0.79], [8.18, 3.01, 9.74], [0.25, 9.25, 7.55], [1.87, 6.73, 7.7], [10.32, 10.88, 5.33]]}}, "density": {"method": "The volume that VASP's r²SCAN+rVV10 gave after the learned potential's quench.", "known_error": "It was 4% from the measured density (root mean square) in 45 oxide glasses and dense films.", "g_per_cm3": 2.5}, "thermal_conductivity": {"method": "Calculated by the harmonic theory of Allen and Feldman, in r²SCAN+rVV10 without spin, by our plane-wave PAW DFT code. That relaxed the cell's atoms again at its volume, to 0.003 eV/Å, and found its force constants by perturbation theory, at 500 eV and Γ. They were interpolated to 4×4×4 wavevectors, with the long-ranged forces of the Born charges. A mode's diffusivity sums its couplings to the others by the heat flux, and we gave that sum's delta function a Gaussian's standard deviation of 1.4 meV, which is four spacings of the lower half of the modes. The modes have Bose–Einstein statistics, and the structure is frozen at every temperature. Anharmonicity, the long free paths of sound waves, any electrons' heat and a film's interfaces are left out.", "known_error": "It usually reads low, and it failed its check on films. For about 55 bulk oxide glasses at room temperature, it gave a median 0.8 of the measured value, and 0.65 to 1.1 for eight in ten. About a quarter of those were measured as diffusivities, which we multiplied by our own heat capacities. For 19 oxide and nitride films the median was 0.8 too, but that range was 0.5 to 1.6, and it predicted the changes between one laboratory's films no better than assuming none. In–Zn and In–Ga–Zn oxides read 0.45 to 0.75, and no oxide of Hf or Zr could be checked. Other temperatures are nearly unchecked, and the cold values can be much lower still, as Si₃N₄'s was at 100 K.", "at_300_k_w_per_m_k": 0.763, "along_x_y_and_z_at_300_k_w_per_m_k": [0.758, 0.69, 0.84], "by_temperature_w_per_m_k": {"100 K": 0.411, "150 K": 0.553, "200 K": 0.648, "250 K": 0.714, "300 K": 0.763, "400 K": 0.829, "500 K": 0.87, "600 K": 0.897}}, "dielectric_response": {"method": "Perturbation theory in r²SCAN+rVV10 by our DFT code, on a shifted 2×2×2 mesh, with the ions' part from the harmonic modes at Γ. One soft mode can dominate that part in a cell.", "known_error": "These weren't themselves checked against measurements. In 356 oxide cells both constants were a median 2% above those of a method in VASP, whose static constant erred by about 25% against measured oxides. That one was 1.6 to 1.8 times too high for five of nine films with much La or Zr, and only 0.4 to 0.6 of the four highest measured constants, those of Nb₂O₅, SrTa₂O₆, LaLuO₃ and a bismuth borate.", "electronic_dielectric_constant": 2.4, "static_dielectric_constant": 6.4, "mean_born_charges_e": {"Al": 2.63, "Ca": 2.33, "O": -1.69, "Si": 3.05}}, "notes_on_the_results": {"remarks": ["One melt gave no relaxation. The relaxation stalled."]}, "run_times": ["r²SCAN+rVV10 relaxation, perturbation theory with a field and Allen–Feldman sums in our DFT code (101 atoms): 577 s on 16 vCPUs (AMD EPYC)."]}